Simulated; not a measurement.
{"formula": "IO3", "space_group": "P-1", "property": "infrared spectrum", "method": {"name": "r²SCAN+rVV10, from the harmonic vibrations at Γ and the Born charges, with the response to a field in r²SCAN", "program": "dft", "known_error": "In our tests of r²SCAN on 200 measured infrared and Raman lines of 41 crystals, half of the frequencies were within 1.6% and nine in ten within 7%, soft ones worst, but no intensity was compared with a measurement."}, "notes": ["By symmetry, the optical modes are 24Ag, seen in Raman spectra alone; and 21Au, seen in infrared spectra alone.", "Only a few kinds of bond are examined in naming a mode's motion, so it may also stretch others.", "The lines are at their harmonic, transverse frequencies. Stability away from Γ wasn't calculated. Intensities are areas, averaged over directions and for a mole of the formula as it's written. A relative one has the largest as 100, and is null where symmetry forbids the line. Only the main shares of the kinetic energy are given.", "The values leave out spin–orbit coupling.", "The remaining notes are on the crystal's structure and ground state.", "The gap in r²SCAN+rVV10 is typically 20 to 30% too narrow, by our tests."], "caution": "Some of these results are doubtful; see the notes after them.", "structure": {"cell": {"a": 4.98, "b": 6.718, "c": 6.768, "alpha": 97.29, "beta": 96.67, "gamma": 104.88}, "sites": [["I", "2i", 0.0033, 0.1704, 0.1711], ["I", "2i", 0.2065, 0.3431, 0.7214], ["O", "2i", 0.1529, 0.6947, 0.3541], ["O", "2i", 0.2049, 0.0445, 0.6996], ["O", "2i", 0.2123, 0.366, 0.0195], ["O", "2i", 0.2238, 0.9817, 0.0853], ["O", "2i", 0.2569, 0.6869, 0.7997], ["O", "2i", 0.2658, 0.2901, 0.3931]], "relaxed_in": "r²SCAN+rVV10", "starting_structure": "a calculated one from the Materials Project"}, "values": {"infrared_active_lines": 21, "strongest_line_cm-1": 567, "its_intensity_km_per_mol": 687, "total_intensity_km_per_mol": 3862, "highest_polar_longitudinal_frequency_cm-1": 921, "lines": [{"frequency_cm-1": 82, "symmetry": "Ag", "relative_intensity": null, "raman_active": true, "kinetic_energy": "I 94%", "motion": "turns I₄O₁₂ groups"}, {"frequency_cm-1": 105, "symmetry": "Ag", "relative_intensity": null, "raman_active": true, "kinetic_energy": "I 80%, O 20%", "motion": "turns I₄O₁₂ groups"}, {"frequency_cm-1": 117, "symmetry": "Ag", "relative_intensity": null, "raman_active": true, "kinetic_energy": "I 69%, O 31%", "motion": "turns I₄O₁₂ groups"}, {"frequency_cm-1": 143, "symmetry": "Ag", "relative_intensity": null, "raman_active": true, "kinetic_energy": "I 69%, O 31%", "motion": "bends I₄O₁₂ groups"}, {"frequency_cm-1": 148, "symmetry": "Au", "relative_intensity": 9, "raman_active": false, "kinetic_energy": "I 78%, O 22%", "motion": "bends I₄O₁₂ groups"}, {"frequency_cm-1": 154, "symmetry": "Au", "relative_intensity": 30, "raman_active": false, "kinetic_energy": "I 70%, O 30%", "motion": "bends I₄O₁₂ groups"}, {"frequency_cm-1": 186, "symmetry": "Au", "relative_intensity": 43, "raman_active": false, "kinetic_energy": "O 58%, I 42%", "motion": "bends I₄O₁₂ groups"}, {"frequency_cm-1": 189, "symmetry": "Ag", "relative_intensity": null, "raman_active": true, "kinetic_energy": "O 70%, I 30%", "motion": "bends I₄O₁₂ groups"}, {"frequency_cm-1": 198, "symmetry": "Au", "relative_intensity": 61, "raman_active": false, "kinetic_energy": "O 82%, I 18%", "motion": "bends I₄O₁₂ groups"}, {"frequency_cm-1": 202, "symmetry": "Ag", "relative_intensity": null, "raman_active": true, "kinetic_energy": "O 96%", "motion": "bends I₄O₁₂ groups"}, {"frequency_cm-1": 208, "symmetry": "Au", "relative_intensity": 44, "raman_active": false, "kinetic_energy": "O 84%, I 16%", "motion": "bends I₄O₁₂ groups"}, {"frequency_cm-1": 211, "symmetry": "Ag", "relative_intensity": null, "raman_active": true, "kinetic_energy": "O 77%, I 23%", "motion": "bends I₄O₁₂ groups"}, {"frequency_cm-1": 224, "symmetry": "Ag", "relative_intensity": null, "raman_active": true, "kinetic_energy": "O 62%, I 38%", "motion": "bends I₄O₁₂ groups"}, {"frequency_cm-1": 235, "symmetry": "Au", "relative_intensity": 10, "raman_active": false, "kinetic_energy": "O 85%", "motion": "bends I₄O₁₂ groups"}, {"frequency_cm-1": 236, "symmetry": "Ag", "relative_intensity": null, "raman_active": true, "kinetic_energy": "O 78%, I 22%", "motion": "bends I₄O₁₂ groups"}, {"frequency_cm-1": 260, "symmetry": "Au", "relative_intensity": 11, "raman_active": false, "kinetic_energy": "O 85%", "motion": "bends I₄O₁₂ groups"}, {"frequency_cm-1": 269, "symmetry": "Ag", "relative_intensity": null, "raman_active": true, "kinetic_energy": "O 79%, I 21%", "motion": "bends I₄O₁₂ groups"}, {"frequency_cm-1": 281, "symmetry": "Ag", "relative_intensity": null, "raman_active": true, "kinetic_energy": "O 68%, I 32%", "motion": "bends I₄O₁₂ groups"}, {"frequency_cm-1": 289, "symmetry": "Au", "relative_intensity": 16, "raman_active": false, "kinetic_energy": "O 98%", "motion": "bends I₄O₁₂ groups"}, {"frequency_cm-1": 307, "symmetry": "Au", "relative_intensity": 15, "raman_active": false, "kinetic_energy": "O 91%", "motion": "bends I₄O₁₂ groups"}, {"frequency_cm-1": 311, "symmetry": "Ag", "relative_intensity": null, "raman_active": true, "kinetic_energy": "O 80%, I 20%", "motion": "bends I₄O₁₂ groups"}, {"frequency_cm-1": 338, "symmetry": "Au", "relative_intensity": 8, "raman_active": false, "kinetic_energy": "O 94%", "motion": "bends I₄O₁₂ groups"}, {"frequency_cm-1": 358, "symmetry": "Ag", "relative_intensity": null, "raman_active": true, "kinetic_energy": "O 96%", "motion": "bends I₄O₁₂ groups"}, {"frequency_cm-1": 371, "symmetry": "Au", "relative_intensity": 15, "raman_active": false, "kinetic_energy": "O 92%", "motion": "bends I₄O₁₂ groups"}, {"frequency_cm-1": 376, "symmetry": "Ag", "relative_intensity": null, "raman_active": true, "kinetic_energy": "O 97%", "motion": "bends I₄O₁₂ groups"}, {"frequency_cm-1": 401, "symmetry": "Ag", "relative_intensity": null, "raman_active": true, "kinetic_energy": "O 84%, I 16%", "motion": "bends I₄O₁₂ groups"}, {"frequency_cm-1": 409, "symmetry": "Au", "relative_intensity": 23, "raman_active": false, "kinetic_energy": "O 61%, I 39%", "motion": "bends I₄O₁₂ groups"}, {"frequency_cm-1": 435, "symmetry": "Au", "relative_intensity": 14, "raman_active": false, "kinetic_energy": "O 95%", "motion": "stretches I–O"}, {"frequency_cm-1": 473, "symmetry": "Ag", "relative_intensity": null, "raman_active": true, "kinetic_energy": "O 90%", "motion": "stretches I–O"}, {"frequency_cm-1": 477, "symmetry": "Ag", "relative_intensity": null, "raman_active": true, "kinetic_energy": "O 80%, I 20%", "motion": "stretches I–O"}, {"frequency_cm-1": 489, "symmetry": "Au", "relative_intensity": 2, "raman_active": false, "kinetic_energy": "O 97%", "motion": "stretches I–O"}, {"frequency_cm-1": 503, "symmetry": "Au", "relative_intensity": 7, "raman_active": false, "kinetic_energy": "O 99%", "motion": "stretches I–O antisymmetrically"}, {"frequency_cm-1": 528, "symmetry": "Ag", "relative_intensity": null, "raman_active": true, "kinetic_energy": "O 98%", "motion": "stretches I–O antisymmetrically"}, {"frequency_cm-1": 537, "symmetry": "Ag", "relative_intensity": null, "raman_active": true, "kinetic_energy": "O 95%", "motion": "stretches I–O antisymmetrically"}, {"frequency_cm-1": 550, "symmetry": "Ag", "relative_intensity": null, "raman_active": true, "kinetic_energy": "O 95%", "motion": "stretches I–O"}, {"frequency_cm-1": 567, "symmetry": "Au", "relative_intensity": 100, "raman_active": false, "kinetic_energy": "O 96%", "motion": "stretches I–O antisymmetrically"}, {"frequency_cm-1": 590, "symmetry": "Au", "relative_intensity": 96, "raman_active": false, "kinetic_energy": "O 86%", "motion": "stretches I–O"}, {"frequency_cm-1": 600, "symmetry": "Au", "relative_intensity": 18, "raman_active": false, "kinetic_energy": "O 85%", "motion": "stretches I–O"}, {"frequency_cm-1": 658, "symmetry": "Ag", "relative_intensity": null, "raman_active": true, "kinetic_energy": "O 99%", "motion": "stretches I–O"}, {"frequency_cm-1": 687, "symmetry": "Ag", "relative_intensity": null, "raman_active": true, "kinetic_energy": "O 87%", "motion": "stretches I–O antisymmetrically"}, {"frequency_cm-1": 708, "symmetry": "Au", "relative_intensity": 16, "raman_active": false, "kinetic_energy": "O 97%", "motion": "stretches I–O"}, {"frequency_cm-1": 741, "symmetry": "Au", "relative_intensity": 13, "raman_active": false, "kinetic_energy": "O 91%", "motion": "stretches I–O antisymmetrically"}, {"frequency_cm-1": 761, "symmetry": "Ag", "relative_intensity": null, "raman_active": true, "kinetic_energy": "O 90%", "motion": "stretches I–O"}, {"frequency_cm-1": 907, "symmetry": "Ag", "relative_intensity": null, "raman_active": true, "kinetic_energy": "O 89%", "motion": "stretches I–O"}, {"frequency_cm-1": 908, "symmetry": "Au", "relative_intensity": 10, "raman_active": false, "kinetic_energy": "O 89%", "motion": "stretches I–O"}]}, "ground_state": {"method": "r²SCAN+rVV10", "program": "dft", "energy_above_hull_meV_per_atom": 113, "magnetic_order": "none"}, "notes_on_the_results": {"notes": ["The second strongest line, at 590 cm⁻¹, is 96% as strong as the strongest, so a small error could make them change places.", "The Born charges, as means over directions and each element's atoms, are 5.60 for I and −1.87 for O. A line's dipole needn't follow from the mean Born charges, since their principal values run from 2.27 to 7.43 for I and from −4.47 to −0.65 for O."]}, "run_times": {"this_property": ["r²SCAN+rVV10 finite-difference Γ-point phonons with their ground state (16 atoms, 72 k-points): 6.3 min on 16 vCPUs (Intel Xeon).", "r²SCAN DFPT permittivity and Born charges with their ground state (16 atoms, 72 k-points, further k-points of its own for the field's response): 19 s on 16 vCPUs (AMD EPYC).", "Together these used 1.8 vCPU-hours."]}}